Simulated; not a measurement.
{"formula": "CrMnFeGa", "space_group": "F-43m", "property": "Bader charges", "method": {"name": "r²SCAN, with Bader's analysis of the density", "program": "our DFT code", "known_error": "In our tests on over 100 crystals, our DFT code's and VASP's mean charges of an element differed by 0.01 e in the median, and by about 0.3 e at most, in perchlorates, where our DFT code's match a calculation with all the electrons."}, "notes": ["A Bader charge is not an oxidation state: in a salt it's usually smaller, and in an alloy it also counts how the atoms share the space.", "Our own script averages the atoms' charges, and gives any maximum of the density on a bond between two like atoms of a non-metal or metalloid to those atoms.", "Electrons between the atoms, as in an electride, count as an atom's unless the density has a maximum there.", "The remaining notes are on the crystal's structure and ground state.", "r²SCAN puts the magnetic metals Cr, Fe and Co too low in energy beside many of their compounds, so one that has been made can seem unstable, most of all where that element is among its competing phases.", "r²SCAN can give a metal moments that are too large, or that the real one lacks, and can choose the wrong order."], "structure": {"cell": {"a": 5.895}, "sites": [["Cr", "4a", 0, 0, 0], ["Mn", "4c", 0.25, 0.25, 0.25], ["Fe", "4b", 0.5, 0.5, 0.5], ["Ga", "4d", 0.75, 0.75, 0.75]], "relaxed_in": "r²SCAN", "starting_structure": "a calculated one from the Alexandria database"}, "values": {"mean_charges_e": {"Cr": 0.41, "Mn": 0.25, "Fe": -0.33, "Ga": -0.33}, "mean_basin_volumes_Å3": {"Cr": 11.8, "Mn": 12.0, "Fe": 13.3, "Ga": 14.2}}, "ground_state": {"method": "r²SCAN", "program": "our DFT code", "energy_above_hull_meV_per_atom": 98, "magnetic_order": "ferrimagnetic"}, "run_times": {"this_property": ["Our DFT code, r²SCAN single point with Bader charges (4 atoms, 16×16×16 k-mesh, spin-polarised): 1.7 min on 4 vCPUs (Intel Xeon)."]}}